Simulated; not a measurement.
{"formula": "BaMgSb2", "space_group": "I4/mmm", "property": "Mössbauer parameters", "of": {"nucleus": "121Sb"}, "method": {"name": "r²SCAN+rVV10", "program": "dft", "known_error": "In our tests its isomer shifts missed 16 measured ones by 0.5 mm/s on average, and its quadrupole couplings missed 83 measured ones of various elements, three of them Sb's, by 10% in the median."}, "notes": ["The parameters are for atoms at rest. Velocities are for the γ ray of 37.13 keV. The coupling is eQVzz, for the ground level's tabulated quadrupole moment Q of −543 mb (Stone, IAEA, INDC(NDS)-0833, 2021). A site's number counts its element's sites in the structure's order.", "The isomer shift is against InSb, from the density at the nucleus by a straight line that is fitted to the measured shifts of 16 sites. In our tests that line put InSb itself at +0.47 mm/s, and not at zero. How well it ranks similar crystals hasn't been tested.", "Spin–orbit coupling is left out, which can move the gradients at and beside Sb. In our tests it moved some heavy elements' by next to nothing, and Bi's in Bi₂Se₃ by over half."], "values": {"sites": {"Sb1": {"isomer_shift_mm_per_s": -1.41, "quadrupole_coupling_mm_per_s": 24.11, "Vzz_1e21_V_per_m2": -55.0, "asymmetry": 0.21, "Vzz_axis": "along c"}, "Sb2": {"isomer_shift_mm_per_s": 1.12, "quadrupole_coupling_mm_per_s": -1.37, "Vzz_1e21_V_per_m2": 3.13, "asymmetry": 0, "Vzz_axis": "along c"}}, "mean_isomer_shift_mm_per_s": -0.15}, "structure": {"cell": {"a": 4.544, "c": 24.833}, "sites": [["Ba", "4e", 0, 0, 0.1109], ["Mg", "4d", 0, 0.5, 0.25], ["Sb", "4c", 0, 0.5, 0], ["Sb", "4e", 0, 0, 0.3205]], "relaxed_in": "r²SCAN+rVV10", "starting_structure": "a calculated one from the Open Quantum Materials Database"}, "ground_state": {"method": "r²SCAN+rVV10", "program": "dft", "energy_above_hull_meV_per_atom": 8, "magnetic_order": "none"}, "notes_on_the_results": {"notes": ["By Löwdin's projections, Sb1's valence shell holds 1.68 s and 3.40 p electrons, of which the p orbital along the axis of Vzz holds 1.49 electrons, and the two across it 0.96 each on average; Sb2's valence shell holds 1.66 s and 4.55 p electrons, of which the p orbital along the axis of Vzz holds 1.52 electrons, and the two across it 1.51 each on average. These counts move charge from anions to cations, so they compare only between sites with like neighbours, and to about 0.03 electron. In our tests such counts followed large changes of a gradient, but not always those of about 10%. In a few test crystals an s electron was worth about −19 mm/s of shift, and a p electron +1."]}, "run_times": {"this_property": ["r²SCAN+rVV10 single point with electric field gradients, 2 runs (8 atoms): 10 s (800 k-points) and 16 s (1,600 k-points) on 16 vCPUs (AMD EPYC).", "r²SCAN+rVV10 single point (8 atoms, 400 k-points): 23 s on 4 vCPUs (AMD EPYC).", "Together these used 8.5 vCPU-minutes."]}}